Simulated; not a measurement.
{"property": "binding of a point defect to a dislocation", "host": "Ge", "host_structure": "diamond-cubic", "dislocation": "perfect screw dislocation", "burgers_vector": "1/2⟨110⟩, 4.02 Å long", "line": "⟨110⟩", "form": "glide set, reconstructed with a double period, which in r²SCAN lies 0.06 eV/Å above the lowest form found", "defect": "Al in place of Ge", "series": ["Substitutes for Ge, and its vacancy, at the perfect screw dislocation (glide set) in Ge, by defect", "Al in place of Ge at the dislocations of Ge, by dislocation", "Substitutional Al at the perfect screw dislocation (glide set) in diamond-cubic elements, by host"], "definition": "The defect's energy in the perfect crystal less that at its best place found at the core, each over the same cell without it, so that a positive value means attraction. The defect is defined by the atoms added and removed, and may take any shape. The main value has the Fermi level 48% of the way up each method's own gap, which is about as near to the middle as the clean cores stay neutral in HSE06, and on each side the charge that HSE06 makes stable there, among those found. The cores' own bands keep their filling.", "cell": "A periodic cell of 576 atoms, 16.1 Å long along the line, has two straight dislocations of opposite sign. Each lies 20 Å from the nearest other, and the cell was strained to cancel its mean stress, except along the line. They were begun undissociated, and the cell is too small for widely split partials. One dislocation takes the defect.", "method": "Plane-wave PAW DFT in our DFT code, at 0 K, with no vibrations or spin–orbit coupling. Every run has a cutoff of 330 eV (the middle of its fade, and below the program's default for many elements), with our DFT code's larger frozen core for Ge, and Gaussian smearing of 0.01 eV. r²SCAN relaxed the structures, at its own lattice. The values in HSE06 and a dielectric-dependent r²SCAN hybrid (5.6% exact exchange, which is 1/ε∞ in r²SCAN) are single points on those. Each supercell's energy follows our DFT code's search for lower electronic states, magnetic ones included. The reference is a perfect supercell of 576 atoms with the same length along the line. Forces are under 0.02 eV/Å, at the k-point (¼, ¼, ¼). Charged cells have Kumagai and Oba's correction, with r²SCAN's static permittivity (a mean of 17.7), and the two cells are aligned by the potential at the atoms farthest from the cores. A charge counts only where our own test finds its carriers bound to the defect, and not spread through the cell or along a core. A carrier that only a hybrid's own relaxation would trap is missed.", "search": "At the core the learned potential PET-MAD made 63 relaxations, from unlike sites and from random leaps. At each charge of the main search another learned potential relaxed 43 starts. DFT relaxed 14 structures: the lowest of those and some sites picked for their strain or bonding, and at other charges its own lowest and some with a bond opened. The perfect crystal was searched likewise, with 3 in DFT.", "known_errors": "This kind of calculation missed its small check against measurements. In Si, r²SCAN binds neutral O 44% and neutral B 90% more strongly than measured, and neutral Au 53% more weakly, though measurements average over sites. A weaker check of sites, mostly against images of nitride alloys, passed with 9 of 10: in eight cases in GaN, AlN and diamond (four from one experiment) r²SCAN puts the solute on the observed side of the core, as its size alone would, and in GaN it picks the dislocation that gathers more Al, but not the one that gathers more Mg. Binding energies in other hosts, and the charge levels, are unchecked. In 15 repeats, a cell with 1.8 times the atoms changed r²SCAN's binding by 0.025 eV (3%) on average, and by up to 0.08 eV (20%) for a charged dopant in GaAs. In 5, a longer line changed it by 0.016 eV (1%) on average. In 29 random cases, two searches from different seeds, one twice as wide and neither with exchanges of atoms, gave main values within 0.05 eV in 25. For a vacancy and an interstitial in SiC they differed by 0.6 and 0.7 eV (19 and 66%). In 6 cases the energy at some charge differed by over 0.1 eV, so the other charges and the levels are less sure. On 67 bindings in 14 semiconductors, r²SCAN in VASP differed by 0.024 eV (2%) on average, and at most by 0.18 eV (43%), for Cu in InP. That leaves out five in which VASP ended in another spin state, and those in which it gave no value. In 58 tests of r²SCAN, PBEsol and RPBE on small cells, these settings gave forces within 0.5% of those at 600 eV with the default cores.", "doubts": ["Some of these results are doubtful; see the notes after them."], "charge": {"at_the_core": -1, "in_the_perfect_crystal": -1}, "binding_energy_eV": {"r²SCAN": 0.21, "HSE06": 0.22, "dielectric-dependent r²SCAN hybrid": 0.22}, "agreement": "All find attraction. They span 0.01 eV, or 5% of their mean size.", "by_charge": {"+1": {"r²SCAN at the core": "leaves holes in a band", "r²SCAN in the perfect crystal": "leaves holes in a band"}, "0": {"r²SCAN at the core": "leaves holes in a band", "r²SCAN in the perfect crystal": "leaves holes in a band"}, "−1": {"r²SCAN at the core": "4 Ge at 2.46–2.51 Å, 0.0 μB", "r²SCAN in the perfect crystal": "4 Ge at 2.45 Å, 0.0 μB", "binding_eV": {"r²SCAN": 0.21, "HSE06": 0.22}}}, "charge_levels": {"about": "Transitions between the charges that count, in eV above the perfect crystal's valence edge, so with no shallow, hydrogen-like ones. HSE06 has only the charges that r²SCAN makes stable in or near its gap, at the core or in the crystal. The core's are given only within the window in which the clean core stays neutral, as judged by the clean array's bands and by opening a bond to trap two carriers.", "r²SCAN": {"crystal's_gap": 0.34, "in_the_perfect_crystal": "none found", "window": [0.05, 0.15], "at_the_core": "none found", "binding_eV_with_the_Fermi_level_at_the_window's_ends": [0.21, 0.21]}, "HSE06": {"crystal's_gap": 0.77, "in_the_perfect_crystal": "none found", "window": [0.17, 0.42], "at_the_core": "none found", "binding_eV_with_the_Fermi_level_at_the_window's_ends": [0.22, 0.22]}}, "by_place": {"about": "r²SCAN's binding at each unlike place that it relaxed, with the charge −1 there and in the perfect crystal.", "columns": ["x from the core's middle (Å)", "y", "the clean site's volume (% over the crystal's)", "nearest atoms", "binding (eV)"], "rows": [[4.0, -0.5, 1.6, "4 Ge at 2.46–2.51 Å", 0.21], [0.8, -0.6, 5.5, "4 Ge at 2.43–2.62 Å", 0.19], [-0.8, 0.6, 5.3, "4 Ge at 2.42–2.62 Å", 0.19], [2.8, 2.7, 2.8, "4 Ge at 2.40–2.58 Å", 0.16], [0.7, -2.9, 5.5, "4 Ge at 2.46–2.52 Å", 0.15], [-9.8, -10.3, 0.3, "4 Ge at 2.45–2.46 Å", 0.01, "between the dislocations"], [-4.3, 0.5, -3.3, "4 Ge at 2.41–2.49 Å", -0.07]]}, "structures_in_r²SCAN": {"about": "Of the main states. Atoms are given in Å from the guest, with z along the line, and at the core y normal to {111}. The crystal's nearest neighbours are 2.46 Å apart. A Löwdin charge depends on its basis, and suits only a comparison of the two places.", "clean_core": {"period_ang": 8.03, "in_8.03_ang_of_line": {"rings_of_3_4_5_or_7_atoms": {"5": 4, "7": 8}, "atoms_without_their_four_usual_neighbours": {}}, "shortest_and_longest_bonds_ang": {"Ge–Ge": [2.4, 2.64]}, "least_and_greatest_bond_angle_deg": [92, 126]}, "at_the_core": {"ang_from_the_core's_middle": 4.1, "clean_site's_Voronoi_volume_percent_over_the_crystal's": 1.6, "clean_site's_neighbours": {"Ge": 4}, "electron's_potential_energy_at_the_clean_site_over_the_far_atoms'_eV": -0.08, "nearest_atoms": "4 Ge at 2.46–2.51 Å", "ang_off_its_site": 0.03, "host_atoms_that_moved_over_0.3_bonds": 0, "Lowdin_charge_e": 0.18, "moment_added_to_the_cell_muB": 0.0, "charge_correction_eV": 0.04, "atoms": ["Al 0.00 0.00 0.00", "Ge -1.16 0.74 -2.04", "Ge 0.16 -2.44 -0.33", "Ge 2.32 0.85 0.11", "Ge -0.99 0.90 2.12", "Ge -1.20 3.20 -1.37", "Ge 1.31 -3.28 1.68", "Ge -2.16 -3.21 -0.57", "Ge 0.20 0.01 -3.98", "Ge -3.18 -0.06 2.43", "Ge 0.20 0.03 4.03", "Ge 3.57 0.03 -1.89", "Ge 2.32 3.29 0.48", "Ge 3.58 0.04 2.04", "Ge 1.32 -3.30 -2.31", "Ge -3.32 -2.39 1.46"]}, "in_the_perfect_crystal": {"nearest_atoms": "4 Ge at 2.45 Å", "ang_off_its_site": 0.0, "host_atoms_that_moved_over_0.3_bonds": 0, "Lowdin_charge_e": 0.14, "moment_added_to_the_cell_muB": 0.0, "charge_correction_eV": 0.04, "atoms": ["Al 0.00 0.00 0.00", "Ge 1.16 -0.82 2.00", "Ge 1.16 -0.82 -2.00", "Ge 0.00 2.45 0.00", "Ge -2.31 -0.82 0.00", "Ge 0.02 -0.01 4.01", "Ge 0.02 -0.01 -4.01", "Ge 1.17 -3.27 2.02", "Ge -3.49 -0.01 1.99", "Ge -2.34 -3.27 0.00", "Ge -1.15 3.29 1.99", "Ge 3.47 -0.01 2.02", "Ge 1.17 -3.27 -2.03", "Ge 2.30 3.29 0.00", "Ge -3.49 -0.01 -1.99", "Ge 3.47 -0.01 -2.03", "Ge -1.15 3.29 -1.99"]}}, "notes_on_the_results": {"doubts": ["In r²SCAN the clean cell would itself take up charge at that Fermi level, so the neutral line isn't the true reference there.", "Our DFT code warned of gap_may_close in HSE06 and the dielectric-dependent r²SCAN hybrid."]}, "run_times": ["r²SCAN relaxation of the host alone in the dipole's cell, with a search for lower electronic states, in our DFT code (576 atoms): 391 s on 32 vCPUs (AMD EPYC).", "a search of a defect's sites and shapes, with the learned potential PET-MAD, 2 runs (576 atoms): 143 to 233 s each on 16 vCPUs (AMD EPYC).", "r²SCAN relaxation of the defect in the dipole's cell, with a search for lower electronic states, in our DFT code, 14 runs (576 atoms): 27 to 36 s each on one H100.", "relaxations with a learned potential, and not DFT, 6 runs (576 atoms): 4 to 7 s each on one shared H100.", "HSE06 single point of the defect in the dipole's cell, with a search for lower electronic states, in our DFT code (576 atoms): 49 s on one H100.", "HSE06 single point of the host alone in the dipole's cell, with a search for lower electronic states, in our DFT code (576 atoms): 47 s on one H200.", "r²SCAN relaxation of carriers that the clean core traps, in the dipole's cell, with a search for lower electronic states, in our DFT code, 2 runs (576 atoms): 489 to 642 s each on 32 vCPUs (AMD EPYC).", "dielectric-dependent r²SCAN hybrid single point of the defect in the dipole's cell, with a search for lower electronic states, in our DFT code (576 atoms): 71 s on one H100.", "dielectric-dependent r²SCAN hybrid single point of the host alone in the dipole's cell, with a search for lower electronic states, in our DFT code (576 atoms): 63 s on one H100.", "r²SCAN relaxation of the host alone in the perfect supercell, with a search for lower electronic states, in our DFT code (576 atoms): 359 s on 32 vCPUs (AMD EPYC).", "r²SCAN relaxation of the defect in the perfect supercell, with a search for lower electronic states, in our DFT code, 3 runs (576 atoms): 29 to 37 s each on one H100.", "HSE06 single point of the defect in the perfect supercell, with a search for lower electronic states, in our DFT code (576 atoms): 50 s on one H100.", "HSE06 single point of the host alone in the perfect supercell, with a search for lower electronic states, in our DFT code (576 atoms): 46 s on one H200.", "dielectric-dependent r²SCAN hybrid single point of the defect in the perfect supercell, with a search for lower electronic states, in our DFT code (576 atoms): 68 s on one H100.", "dielectric-dependent r²SCAN hybrid single point of the host alone in the perfect supercell, with a search for lower electronic states, in our DFT code (576 atoms): 62 s on one H200."]}